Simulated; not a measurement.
{"formula": "Ag2BiInS4", "space_group": "Pmn2_1", "property": "lattice thermal conductivity", "of": {"temperature_K": 300}, "method": {"name": "the phonons' Boltzmann equation with three-phonon, four-phonon and isotope scattering, and wave-like tunnelling between branches, on forces from r²SCAN+rVV10", "program": "The DFT code, phono3py 4.13 and FourPhonon 1.3, with our own scripts for the force constants", "known_error": "In our test of r²SCAN near 300 K on 7 crystals with such strongly damped phonons, it was typically a factor of 1.4 from the measured value, and mostly too low."}, "notes": ["The crystal is taken as perfectly ordered, and any mixing of its elements on one kind of site, as in a solid solution, would usually lower the conductivity, and greatly if their masses differ widely.", "The conductivity is a mean over directions, for the perfect lattice as it is at 0 K, whether or not that survives to this temperature.", "The force constants were fitted to the forces in 86 randomly displaced supercells, with Born charges found by perturbation theory with r²SCAN.", "The strongest bonds set the cubic forces' share, which says little of a loosely held atom.", "The carriers' medians are weighted by the heat that each mode carries, and that of the free path needn't be the product of the other two. These medians follow whichever modes still carry the heat, so more scattering can raise them.", "The carriers' speed along a direction is only its part that way, and the figures that name no direction are of the mean.", "Branches are counted from the lowest at each wavevector.", "The phonons' mesh has 405 wavevectors, and a listed mode's share of the heat is that of all its equivalent wavevectors together. The modes nearest Γ also stand for the longer waves that the mesh misses, so their shares, and those of the lowest frequencies, depend on the mesh. The four-phonon rates are sampled at random, so the lifetime and share of a mode that is scattered mostly that way can be far off.", "Tunnelling between branches is in the conductivity, and is left out of the shares of the heat and of the medians.", "Wavevectors q are in the reciprocal axes of the conventional cell.", "The vibrations are calculated without spin–orbit coupling, which can shift them with such heavy atoms.", "The remaining notes are on the crystal's structure and ground state.", "r²SCAN+rVV10 puts Cu's and Ag's filled d levels too high, so such a compound's gap is typically 0.6 to 1.1 eV too narrow, and can close.", "With spin–orbit coupling a gap in r²SCAN+rVV10 is usually too narrow, so it needn't be nearer the real one than the gap without."], "caution": "Some of these results are doubtful; see the notes after them.", "structure": {"cell": {"a": 9.318, "b": 6.651, "c": 6.427}, "sites": [["Ag", "4b", 0.2557, 0.1907, 0], ["Bi", "2a", 0, 0.2741, 0.4865], ["In", "2a", 0, 0.6592, 1.0076], ["S", "2a", 0, 0.3036, 0.8916], ["S", "2a", 0, 0.6571, 0.3984], ["S", "4b", 0.2211, 0.8192, 0.8943]], "relaxed_in": "r²SCAN+rVV10", "starting_structure": "a calculated one from the Alexandria database"}, "values": {"conductivity_W_per_m_K": 0.49, "conductivity_by_axis_W_per_m_K": {"a": 0.68, "b": 0.33, "c": 0.44}, "isotopically_pure_conductivity_W_per_m_K": 0.49, "conductivity_in_100_nm_grains_W_per_m_K": 0.44, "conductivity_by_axis_within_one_100_nm_grain_W_per_m_K": {"a": 0.64, "b": 0.3, "c": 0.38}, "frequency_below_which_heat_is_carried_in_100_nm_grains_cm-1": {"50%": 30, "90%": 169}, "percent_of_heat_by_the_lowest_three_branches_in_100_nm_grains": 48, "lattice_thermal_diffusivity_mm2_per_s": 0.31, "isochoric_heat_capacity_MJ_per_m3_K": 1.56, "heat_carriers": {"median_free_path_nm": 3.4, "median_speed_km_per_s": 1.2, "median_lifetime_ps": 4.1, "percent_of_heat_capacity_that_carries_half_the_heat": 1.2}, "heat_carriers_along_the_best_direction": {"median_speed_km_per_s": 1.0, "median_lifetime_ps": 2.6, "percent_of_heat_capacity_that_carries_half_the_heat": 1.6}, "heat_carriers_along_the_worst_direction": {"median_speed_km_per_s": 0.89, "median_lifetime_ps": 8.2, "percent_of_heat_capacity_that_carries_half_the_heat": 0.19}, "frequency_below_which_heat_is_carried_cm-1": {"50%": 22, "90%": 162}, "percent_of_heat_by_frequency_cm-1": {"0 to 25": 52, "25 to 50": 20, "50 to 75": 10, "75 to 100": 3, "100 to 125": 3, "125 to 150": 0, "150 to 175": 3, "175 to 200": 2, "200 to 225": 1, "over 225": 4}, "percent_of_heat_by_branch": {"1": 17, "2": 25, "3": 14, "4": 2, "5": 2, "6": 2, "7 to 48": 38}, "modes_that_carry_the_most_heat": [{"branch": 3, "at": "q = (0, 0, 1/9)", "equivalent_wavevectors": 2, "frequency_cm-1": 19, "speed_km_per_s": 3.1, "lifetime_ps": 25, "percent_of_heat": 6.2}, {"branch": 1, "at": "q = (1/5, 0, 0)", "equivalent_wavevectors": 2, "frequency_cm-1": 11, "speed_km_per_s": 1.6, "lifetime_ps": 40, "percent_of_heat": 3.7}, {"branch": 2, "at": "q = (0, 1/9, 0)", "equivalent_wavevectors": 2, "frequency_cm-1": 8, "speed_km_per_s": 1.4, "lifetime_ps": 53, "percent_of_heat": 2.9}, {"branch": 2, "at": "q = (0, 0, 1/9)", "equivalent_wavevectors": 2, "frequency_cm-1": 8, "speed_km_per_s": 1.3, "lifetime_ps": 62, "percent_of_heat": 2.8}, {"branch": 3, "at": "q = (0, 1/9, 0)", "equivalent_wavevectors": 2, "frequency_cm-1": 15, "speed_km_per_s": 2.4, "lifetime_ps": 18, "percent_of_heat": 2.7}, {"branch": 2, "at": "q = (0, 1/9, 1/9)", "equivalent_wavevectors": 4, "frequency_cm-1": 11, "speed_km_per_s": 1.4, "lifetime_ps": 30, "percent_of_heat": 2.7}, {"branch": 2, "at": "q = (1/5, 1/9, 0)", "equivalent_wavevectors": 4, "frequency_cm-1": 13, "speed_km_per_s": 1.4, "lifetime_ps": 22, "percent_of_heat": 2.1}, {"branch": 2, "at": "q = (1/5, 1/9, 1/9)", "equivalent_wavevectors": 8, "frequency_cm-1": 14, "speed_km_per_s": 1.2, "lifetime_ps": 14, "percent_of_heat": 2.0}], "heat_capacity_weighted_anharmonic_linewidth_percent_of_frequency": 6.7, "cubic_forces_at_classical_thermal_displacements_percent_of_harmonic": 25, "four_phonon_percent_of_heat_carrying_phonons_scattering": 24, "tunnelling_percent_of_conductivity": 34}, "ground_state": {"method": "r²SCAN+rVV10", "program": "dft", "energy_above_hull_meV_per_atom": 76, "magnetic_order": "none"}, "notes_on_the_results": {"notes": ["The conductivity would be 25% higher without four-phonon scattering, and 1% lower in the relaxation-time approximation.", "Our own correction for the longest sound waves, which phono3py's mesh samples poorly, gives 9% of the conductivity.", "The grains' walls are taken to scatter every phonon. The conductivity in grains includes 0.16 W/(m K) of tunnelling, which was calculated again with the walls' scattering added to the modes' widths. The values by axis within one grain include tunnelling.", "Tunnelling isn't calculated again for the mean values without four-phonon scattering and with one isotope of each element, but is held at 0.16 W/(m K).", "By the fitted force constants, the lowest optical mode at Γ is 29 cm⁻¹, moving the atoms mostly along a, with 75% of its kinetic energy on Ag and 13% on S; and the lowest mode of the waves that double the cell, at q = (0, 0, 1/2), is 14 cm⁻¹, with 51% of its kinetic energy on Bi, 18% on Ag, 15% on In and 15% on S. Under 40 cm⁻¹ the fit can be off by tens of cm⁻¹, and can hide a weak instability. A mode can be low because its atoms are heavy, so these shares needn't show which atom is held most loosely.", "At 300 K its phonons are strongly damped. Heat then also shifts their frequencies, which is left out, and can change the value by a third or more.", "A separate calculation of its harmonic spectrum, by frozen waves, found no imaginary mode at its own wavevectors."]}, "run_times": {"this_property": ["Drawing of randomly displaced supercells: 2 s on 4 vCPUs (AMD EPYC).", "r²SCAN+rVV10 single point, 90 runs: from 6 s (64 atoms, 4 k-points) to 66 s (80 atoms, 2×2×2 k-mesh) on 16 vCPUs, summing to 35 min.", "r²SCAN DFPT permittivity and Born charges with their ground state (16 atoms, 36 k-points, 144-point k-mesh for the density and further k-points of its own for the field's response): 2.4 min on 16 vCPUs (Intel Xeon).", "phono3py and FourPhonon, phonon Boltzmann transport with three-phonon scattering and randomly sampled four-phonon processes, after a fit of force constants to given forces (16 atoms, 405 three-phonon q-points): 6.2 min on 16 vCPUs (AMD EPYC).", "Together these used 12 vCPU-hours."]}}